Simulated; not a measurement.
{"formula": "Co2(OH)3Cl", "space_group": "C2/m", "property": "surface energy and band edges", "of": {"face": "(3 1 -1)", "terminations": ["OHCl, with 2 Co at 0.41 Å beneath it as cut", "Co2O4H4, with OHCl at 1.13 Å beneath it as cut"]}, "method": {"name": "r²SCAN+U (U = 2.3 eV on Co) on a slab, with HSE06 for the band edges that are marked so", "program": "dft", "known_error": "Magnets with a gap are untested, and on ten faces of other crystals ionisation energies were on average 0.8 eV too low in r²SCAN and 0.4 eV off in HSE06, and up to 1.7 and 1.1 too low. No slab in those tests had a U."}, "notes": ["The slab was started in the crystal's magnetic order, and no other was tried at the face.", "The band edges are the crystal's own, and leave out the face's states in the gap, which either side may hold.", "The moments are sizes, for each element's outermost atoms, however deep those lie. Each is within a sphere whose radius is about 0.4 of its atom's shortest bond, so a change in that bond at the face changes the value by that alone.", "The slab's two sides differ, so its energy and stress are their means, and any pair of numbers is in the order of the terminations.", "The slab is bare and stoichiometric. A learned potential (PET-OMat) chose its cut and starting positions, from which r²SCAN+U relaxed it, with its middle held. A reconstruction may have been missed.", "The remaining notes are on the crystal's structure and ground state.", "In our tests on oxides, the gap in r²SCAN with a U missed measured ones by 0.5 eV on average, and was about as often too wide as too narrow.", "r²SCAN+U can choose the wrong magnetic order, or give one to a crystal that really has none.", "With a U, an order of the d orbitals can distort a crystal far more than it really does."], "caution": "Some of these results are doubtful; see the notes after them.", "values": {"mean_surface_energy_J_per_m2": 0.69, "ionisation_energy_eV": [6.67, 5.41], "electron_affinity_eV": [3.64, 2.39], "ionisation_energy_hse06_eV": [7.35, 6.06], "electron_affinity_hse06_eV": [3.04, 1.75], "filled_surface_states_above_valence_top_eV": 0.19, "empty_surface_states_below_conduction_bottom_eV": 0.43, "mean_tensile_surface_stress_averaged_over_directions_N_per_m": -0.1, "outer_atoms_move_out_from_slab_middle_A": [{"Cl": 0.05, "O": 1.31, "H": 0.03}, {"O": {"least": -0.16, "greatest": 0.0}, "H": {"least": -0.05, "greatest": 0.72}, "Co": -0.46}], "moment_within_spheres_of_topmost_atoms_μB": [{"Co": 2.43}, {"Co": 2.43}], "their_moment_within_spheres_in_the_crystal_μB": [{"Co": 2.62}, {"Co": 2.6}]}, "structure": {"cell": {"a": 10.385, "b": 6.887, "c": 6.219, "beta": 118.01}, "sites": [["Co", "2a", 0, 0, 0], ["Co", "2c", 0, 0, 0.5], ["Co", "4e", 0.25, 0.25, 0], ["O", "4i", 0.2322, 0, 0.1624], ["O", "8j", 0.0329, 0.1964, 0.7708], ["H", "4i", 0.2732, 0, 0.3376], ["H", "8j", 0.0341, 0.3042, 0.2716], ["Cl", "4i", 0.2827, 0, 0.7149]], "relaxed_in": "r²SCAN+U (U = 2.3 eV on Co)", "starting_structure": "a calculated one from the Materials Cloud three-dimensional crystals database, as copied in the data set Massive Atomic Diversity", "slab": {"atoms": 108, "thickness_A": 18.5, "surface_cell": {"a": 6.87, "b": 9.28, "gamma": 90.2}}}, "ground_state": {"method": "r²SCAN+U", "program": "dft", "energy_above_hull_meV_per_atom": 0, "magnetic_order": "ferrimagnetic", "kind_of_order_is_decided_in_this_method": false}, "notes_on_the_results": {"notes": ["Relaxing moves H atoms by up to 2.8 Å, so the values are of a face that has rearranged, and may no longer end as it was cut.", "In HSE06 the crystal and the slab may have their open shells in different states, so its band edges are less sure.", "The cut breaks 9.4 Co–O (2.05 to 2.13 Å) and 3.1 Co–Cl (2.59 to 2.61 Å) bonds per nm², besides 6.3 H–Cl (2.30 Å) contacts, for the two new faces together.", "In the slab's middle, the orbitals that have a U started from the crystal's own filling. Near its faces they went on from a thinner slab's, which had started from that too. The free atoms were slightly shaken. Some or all of the outer Co ions ended in another filling than the crystal's. The outer ions' other fillings weren't searched, and one may lie lower.", "The remaining notes are on the crystal's structure and ground state.", "The crystal's structure is within 0.1 Å of space group R-3m.", "The crystal's relaxation began in space group R-3m with 18 atoms in the primitive cell, and didn't keep that symmetry.", "The magnetic order is undecided, since the lowest states are too close to rank with confidence."]}, "run_times": {"this_property": ["The learned potential PET-OMat, first guess at the structure, which DFT may not use (18 atoms): 9 s on 4 vCPUs (Intel Xeon).", "The learned potential PET-OMat, screening and relaxations of candidate slabs, 4 runs: from 2.3 min (at most 96 atoms, 1 face) to 8.7 min (at most 96 atoms, 11 faces) on 16 vCPUs, summing to 19 min.", "r²SCAN+U single point, 12 runs (spin-polarised): from 13 s (36 atoms, 30 k-points) to 10 min (90 atoms, 12 k-points, cell with vacuum) on 16 vCPUs, summing to 33 min.", "r²SCAN+U single point, 2 runs (18 atoms, 72 k-points, spin-polarised): 38 to 39 s each on 4 vCPUs (Intel Xeon).", "r²SCAN+U relaxation in a fixed cell, 9 runs (spin-polarised): from 29 s (36 atoms, 30 k-points, 5 steps) to 8.8 min (90 atoms, 9 k-points, cell with vacuum, 6 steps) on 16 vCPUs, summing to 40 min.", "r²SCAN+U single point with band energies, 3 runs (spin-polarised, cell with vacuum): from 2.3 min (90 atoms, 12 k-points, bands at 20 k-points) to 11 min (108 atoms, 6 k-points, bands at 17 k-points) on 16 vCPUs, summing to 23 min.", "r²SCAN+U single point with band energies, 2 runs (18 atoms, bands at 1 k-point, spin-polarised): 16 s (3×3×3 k-mesh) and 20 s (36 k-points) on 4 vCPUs (Intel Xeon).", "HSE06 single point with band energies (18 atoms, 3×3×3 k-mesh, bands at 1 k-point, spin-polarised): 95 s on 16 vCPUs (Intel Xeon).", "HSE06 single point, 3 runs (4 k-points, spin-polarised, cell with vacuum): from 1.7 min (54 atoms) to 7.3 min (72 atoms) on 16 vCPUs, summing to 11 min.", "Together these used 34 vCPU-hours.", "These runs were for 3 cuts of its faces together."]}}